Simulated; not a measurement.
{"material": "CuGa₂ on c-BN(001)", "family": "contacts to nitride semiconductors", "design": {"semiconductor": "c-BN", "face": "(001)", "contact": "CuGa2"}, "name": "CuGa₂ on c-BN(001)", "semiconductor": "c-BN", "semiconductor_face": "(001)", "contact": "CuGa2", "contact_structure": "relaxed from COD 1524302", "contact_space_group": "P4/mmm", "spin": "none, so any magnetic order is left out", "terminating_element": null, "segregated_element": null, "method": "Periodic cells of alternating semiconductor and contact, each with two interfaces and its own orientation of the contact, which takes the strain. The learned potential PET-MAD chose each cell's endings and arrangement. Our DFT code then relaxed all but the semiconductor's middle in r²SCAN (PAW, 480 eV). A barrier joins r²SCAN's Fermi level to the bulk's HSE06 band edges through the electrostatic potential in that middle, with spin–orbit coupling in the valence edge. It and the interface energy are means of the cell's two interfaces. The interface energy is against the bulk semiconductor and the strained contact, whose strain energy is the learned potential's, at the chemical potentials given, which are in the middle of any range that is left free, and against the pure element for any added atoms. That with no reservoir has each cell at the potentials that favour it least, of those that the two crystals allow. A relaxation has settled once its forces are under 0.12 eV/Å and the next step promises under 0.03 eV, or once they are under 0.35 eV/Å and two steps have gained under 0.03 eV.", "check_against_measurements": {"summary": "This method failed its comparison with measurements on such contacts. Against published electron barriers of 13 contacts on GaN and AlN, it was 1.16 eV off (root mean square), though studies of n-type and p-type layers differ by more than that among themselves. Within one study, the difference between two contacts was 1.00 eV off, which is worse than the 0.42 eV of predicting none. AlGaN₂, BN, most compounds and interface energies are unchecked. That comparison came before the search was made to favour stoichiometric faces, and a rerun of most of its cases was still worse than predicting none. The calculated gaps of GaN and AlN are 3.15 and 5.61 eV, against a measured 3.43 (Liu et al., MRS Proceedings) and 6.02 (Physical Review B 82, 075208, 2010). So these values are this method's, and aren't known to be a real contact's.", "properties": {}}, "notes": ["every interface is clean and at 0 K; the search lets the outer 3 to 4 Å of each crystal mix, which for a reactive metal can take up most or all of the contact, as that may be only 11 Å thick", "the search is short and can miss the lowest arrangement, and the barriers have no image lowering or band bending", "the k-mesh is shifted to leave out the zone's centre, so states at a band's very edge aren't sampled; a negative barrier means that the Fermi level lies in the band, and its size is rough", "VASP supplied the band edges' small steps from the k-mesh to the true extrema, and the spin–orbit shift", "in choosing the cells, any more or less N than a stoichiometric face has was priced at whichever end of the semiconductor's range of chemical potentials favours it least"], "electron_barrier_eV": 2.87, "hole_barrier_eV": 2.91, "hse06_band_gap_eV": 5.78, "interface_energy_J_per_m2": 4.17, "interface_energy_with_no_reservoir_J_per_m2": 4.51, "values_are": "means over the cells", "cells_without_a_result": 0, "barrier_standard_error_eV": 0.19, "barrier_standard_error_is": "from the 0.27 eV by which such a contact's cells usually scatter", "chemical_potentials_against_the_elements_eV": {"B": -1.32, "N": -1.32, "Cu": -0.12, "Ga": -0.06}, "cells": [{"contact_face": "(001)", "contact_strains_percent": [1.5, 1.5], "area_angstrom2": 32.6, "formula": "B50Cu12Ga24N51", "electron_barrier_eV": 2.98, "hole_barrier_eV": 2.8, "interface_energy_J_per_m2": 3.98, "k_mesh": [6, 6, 1], "largest_force_eV_per_angstrom": 0.177, "relaxation_settled": true, "thickest_mixed_layer_angstrom": 0.0, "contact_atoms": 36, "contact_atoms_over_3.6_angstrom_from_the_semiconductors": 20, "structure_from_the_learned_potential": {"lattice_angstrom": [[2.555, 5.11, 0.0], [-5.11, 2.555, 0.0], [-0.055, 2.628, 35.615]], "species": ["Ga", "Ga", "Ga", "Ga", "Cu", "Cu", "Cu", "Cu", "Ga", "Ga", "Ga", "Ga", "N", "N", "N", "B", "B", "B", "B", "B", "N", "N", "N", "N", "N", "B", "B", "B", "B", "B", "N", "N", "N", "N", "N", "B", "B", "B", "B", "B", "N", "N", "N", "N", "N", "B", "B", "B", "B", "B", "N", "N", "N", "N", "N", "B", "B", "B", "B", "B", "N", "N", "N", "N", "N", "B", "B", "B", "B", "B", "N", "N", "N", "N", "N", "B", "B", "B", "B", "B", "N", "N", "N", "N", "N", "B", "B", "B", "B", "B", "N", "N", "N", "N", "N", "B", "B", "B", "B", "B", "N", "N", "N", "N", "N", "B", "B", "B", "B", "B", "N", "N", "N", "Ga", "Ga", "Ga", "Ga", "Cu", "Cu", "Cu", "Cu", "Ga", "Ga", "Ga", "Ga", "Ga", "Ga", "Ga", "Ga", "Cu", "Cu", "Cu", "Cu", "Ga", "Ga", "Ga", "Ga"], "cartesian_positions_angstrom": [[-0.028, 3.739, -12.794], [-1.286, 1.166, -12.804], [-2.584, 5.012, -12.795], [-3.878, 2.449, -12.805], [-1.941, 3.127, -11.301], [1.866, 4.314, -11.243], [-0.591, 5.563, -11.14], [0.57, 1.974, -11.113], [-3.866, 2.481, -9.908], [-1.28, 1.275, -9.549], [-1.531, 4.396, -9.139], [1.341, 3.133, -8.972], [-1.266, 2.66, -8.098], [1.252, 5.015, -8.103], [-3.831, 2.544, -8.059], [-2.58, 2.567, -7.273], [-5.072, 2.54, -7.263], [-0.094, 2.574, -7.161], [-2.692, 5.097, -7.137], [0.252, 5.106, -7.061], [-0.001, 6.373, -6.32], [-0.005, 1.285, -6.313], [-2.551, 6.365, -6.311], [-2.57, 3.839, -6.308], [-0.008, 3.852, -6.29], [-3.845, 3.832, -5.406], [-1.276, 6.377, -5.405], [-1.266, 1.279, -5.388], [-1.294, 3.85, -5.388], [1.296, 3.829, -5.371], [-3.834, 2.553, -4.515], [-1.283, 2.559, -4.513], [-3.838, 5.105, -4.506], [1.285, 5.11, -4.498], [-1.279, 5.115, -4.505], [-0.003, 5.111, -3.598], [-2.557, 2.555, -3.604], [-2.556, 5.11, -3.598], [0.004, -0.0, -3.598], [-0.001, 2.557, -3.6], [0.0, 6.387, -2.71], [-2.555, 3.832, -2.71], [-2.555, 6.387, -2.71], [0.0, 1.278, -2.71], [0.0, 3.832, -2.71], [1.278, 3.832, -1.807], [-1.278, 1.278, -1.807], [-1.278, 3.832, -1.807], [-1.278, 6.387, -1.807], [-3.832, 3.832, -1.807], [1.278, 5.11, -0.903], [-1.278, 2.555, -0.903], [-1.278, 5.11, -0.903], [-3.832, 2.555, -0.903], [-3.832, 5.11, -0.903], [-2.555, 5.11, 0.0], [0.0, 0.0, 0.0], [0.0, 2.555, 0.0], [0.0, 5.11, 0.0], [-2.555, 2.555, 0.0], [-2.555, 6.387, 0.903], [0.0, 1.278, 0.903], [0.0, 3.832, 0.903], [0.0, 6.387, 0.903], [-2.555, 3.832, 0.903], [-1.278, 3.832, 1.807], [-1.278, 6.387, 1.807], [-3.832, 3.832, 1.807], [1.278, 3.832, 1.807], [-1.278, 1.278, 1.807], [-1.278, 5.11, 2.71], [-3.832, 2.555, 2.71], [-3.832, 5.11, 2.71], [1.278, 5.11, 2.71], [-1.278, 2.555, 2.71], [0.001, 2.552, 3.606], [0.002, 5.103, 3.608], [-2.554, 2.556, 3.607], [-2.555, 5.109, 3.606], [0.0, 0.002, 3.604], [-2.557, 3.834, 4.513], [0.003, 1.276, 4.516], [-0.0, 3.825, 4.517], [-0.001, 6.384, 4.515], [-2.55, 6.389, 4.511], [-1.28, 3.829, 5.403], [-3.83, 3.833, 5.416], [-1.276, 6.389, 5.41], [-1.274, 1.278, 5.406], [1.28, 3.827, 5.404], [1.275, 5.099, 6.311], [-1.27, 2.554, 6.315], [-1.277, 5.113, 6.313], [-3.825, 2.556, 6.327], [1.269, 2.557, 6.324], [-0.004, 5.089, 7.184], [-2.55, 7.64, 7.2], [-2.534, 2.571, 7.203], [-0.012, 2.552, 7.221], [-2.559, 5.12, 7.209], [-2.533, 1.282, 8.101], [-2.55, 6.38, 8.124], [-0.018, 3.828, 8.122], [-2.545, 3.848, 8.12], [-0.014, 1.268, 8.132], [-1.282, 1.017, 8.878], [-1.287, 4.0, 8.949], [-1.26, 6.447, 8.982], [1.264, 3.78, 9.086], [-3.816, 3.846, 9.094], [1.272, 2.538, 9.889], [1.182, 5.131, 9.922], [-3.727, 2.522, 9.916], [-0.701, 5.031, 10.794], [-2.008, 2.808, 10.978], [2.553, 5.102, 11.362], [1.196, 2.578, 11.731], [-1.862, 5.808, 12.933], [-0.823, 1.853, 12.971], [0.49, 4.514, 13.064], [-3.274, 3.21, 13.13], [1.167, 2.591, 14.631], [-1.376, 3.854, 14.609], [2.44, 5.104, 14.633], [-0.096, 6.405, 14.615], [-0.074, 6.376, 17.087], [2.479, 5.101, 17.126], [-1.354, 3.823, 17.106], [1.201, 2.545, 17.142], [0.549, 4.489, 18.714], [-1.97, 5.753, 18.722], [-0.743, 1.907, 18.724], [-3.263, 3.165, 18.713], [-0.08, 6.387, 20.35], [2.473, 5.11, 20.324], [-1.361, 3.833, 20.316], [1.197, 2.554, 20.298]]}, "structure_relaxed_in_r2scan": {"lattice_angstrom": [[2.555, 5.11, 0.0], [-5.11, 2.555, 0.0], [-0.086, 2.585, 35.388]], "species": ["Ga", "Ga", "Ga", "Ga", "Cu", "Cu", "Cu", "Cu", "Ga", "Ga", "Ga", "Ga", "N", "N", "N", "B", "B", "B", "B", "B", "N", "N", "N", "N", "N", "B", "B", "B", "B", "B", "N", "N", "N", "N", "N", "B", "B", "B", "B", "B", "N", "N", "N", "N", "N", "B", "B", "B", "B", "B", "N", "N", "N", "N", "N", "B", "B", "B", "B", "B", "N", "N", "N", "N", "N", "B", "B", "B", "B", "B", "N", "N", "N", "N", "N", "B", "B", "B", "B", "B", "N", "N", "N", "N", "N", "B", "B", "B", "B", "B", "N", "N", "N", "N", "N", "B", "B", "B", "B", "B", "N", "N", "N", "N", "N", "B", "B", "B", "B", "B", "N", "N", "N", "Ga", "Ga", "Ga", "Ga", "Cu", "Cu", "Cu", "Cu", "Ga", "Ga", "Ga", "Ga", "Ga", "Ga", "Ga", "Ga", "Cu", "Cu", "Cu", "Cu", "Ga", "Ga", "Ga", "Ga"], "cartesian_positions_angstrom": [[0.025, 3.78, -12.759], [-1.257, 1.24, -12.756], [-2.529, 5.083, -12.753], [-3.832, 2.508, -12.723], [-1.878, 3.2, -11.276], [1.894, 4.382, -11.225], [-0.569, 5.58, -11.134], [0.676, 1.995, -11.102], [-3.803, 2.487, -9.937], [-1.257, 1.279, -9.566], [-1.523, 4.428, -9.126], [1.345, 3.158, -8.996], [-1.209, 2.66, -8.121], [1.232, 5.013, -8.124], [-3.815, 2.544, -8.087], [-2.559, 2.567, -7.302], [-5.06, 2.539, -7.292], [-0.026, 2.57, -7.175], [-2.695, 5.099, -7.189], [0.237, 5.107, -7.08], [0.012, 6.376, -6.33], [-0.0, 1.28, -6.324], [-2.551, 6.368, -6.329], [-2.57, 3.84, -6.334], [-0.002, 3.851, -6.291], [-3.84, 3.826, -5.429], [-1.274, 6.371, -5.43], [-1.258, 1.284, -5.411], [-1.298, 3.85, -5.419], [1.301, 3.83, -5.394], [-3.835, 2.551, -4.525], [-1.284, 2.564, -4.52], [-3.836, 5.107, -4.511], [1.284, 5.11, -4.508], [-1.282, 5.108, -4.509], [-0.001, 5.111, -3.61], [-2.559, 2.554, -3.618], [-2.559, 5.11, -3.609], [0.003, -0.001, -3.612], [-0.002, 2.556, -3.612], [0.0, 6.387, -2.71], [-2.555, 3.832, -2.71], [-2.555, 6.387, -2.71], [0.0, 1.278, -2.71], [0.0, 3.832, -2.71], [1.278, 3.832, -1.807], [-1.278, 1.278, -1.807], [-1.278, 3.832, -1.807], [-1.278, 6.387, -1.807], [-3.832, 3.832, -1.807], [1.278, 5.11, -0.903], [-1.278, 2.555, -0.903], [-1.278, 5.11, -0.903], [-3.832, 2.555, -0.903], [-3.832, 5.11, -0.903], [-2.555, 5.11, 0.0], [0.0, 0.0, 0.0], [0.0, 2.555, 0.0], [0.0, 5.11, 0.0], [-2.555, 2.555, 0.0], [-2.555, 6.387, 0.903], [0.0, 1.278, 0.903], [0.0, 3.832, 0.903], [0.0, 6.387, 0.903], [-2.555, 3.832, 0.903], [-1.278, 3.832, 1.807], [-1.278, 6.387, 1.807], [-3.832, 3.832, 1.807], [1.278, 3.832, 1.807], [-1.278, 1.278, 1.807], [-1.278, 5.11, 2.71], [-3.832, 2.555, 2.71], [-3.832, 5.11, 2.71], [1.278, 5.11, 2.71], [-1.278, 2.555, 2.71], [-0.0, 2.557, 3.612], [0.0, 5.109, 3.612], [-2.556, 2.556, 3.613], [-2.554, 5.113, 3.613], [0.0, 0.002, 3.613], [-2.557, 3.836, 4.514], [0.002, 1.28, 4.516], [-0.0, 3.833, 4.514], [-0.002, 6.388, 4.513], [-2.554, 6.389, 4.515], [-1.279, 3.832, 5.414], [-3.833, 3.835, 5.425], [-1.276, 6.391, 5.419], [-1.278, 1.277, 5.412], [1.277, 3.828, 5.417], [1.28, 5.103, 6.31], [-1.275, 2.555, 6.316], [-1.281, 5.112, 6.313], [-3.83, 2.562, 6.328], [1.267, 2.556, 6.331], [-0.002, 5.092, 7.194], [-2.552, 7.642, 7.22], [-2.538, 2.573, 7.222], [-0.016, 2.552, 7.245], [-2.564, 5.119, 7.231], [-2.54, 1.281, 8.102], [-2.551, 6.386, 8.133], [-0.02, 3.839, 8.135], [-2.544, 3.848, 8.136], [-0.013, 1.261, 8.142], [-1.284, 1.037, 8.887], [-1.29, 3.984, 8.993], [-1.264, 6.419, 8.985], [1.262, 3.781, 9.1], [-3.817, 3.837, 9.108], [1.272, 2.537, 9.896], [1.18, 5.153, 9.93], [-3.73, 2.493, 9.931], [-0.678, 5.05, 10.797], [-1.968, 2.82, 10.946], [2.554, 5.1, 11.374], [1.205, 2.524, 11.746], [-1.835, 5.717, 12.909], [-0.808, 1.851, 12.943], [0.563, 4.496, 13.031], [-3.179, 3.158, 13.094], [1.245, 2.553, 14.534], [-1.286, 3.802, 14.564], [2.529, 5.09, 14.568], [-0.041, 6.362, 14.57], [-0.039, 6.362, 17.016], [2.505, 5.077, 17.064], [-1.329, 3.801, 17.061], [1.235, 2.53, 17.084], [0.583, 4.472, 18.589], [-1.925, 5.723, 18.606], [-0.709, 1.888, 18.611], [-3.246, 3.134, 18.593], [-0.042, 6.362, 20.183], [2.502, 5.072, 20.137], [-1.332, 3.805, 20.135], [1.234, 2.531, 20.114]]}}, {"contact_face": "(100)", "contact_strains_percent": [1.5, -0.6], "area_angstrom2": 32.6, "formula": "B45Cu9Ga20N46", "electron_barrier_eV": 2.76, "hole_barrier_eV": 3.02, "interface_energy_J_per_m2": 4.36, "rough_electron_barriers_at_the_semiconductors_upper_and_lower_faces_from_the_field_in_its_middle_eV": [2.69, 2.83], "k_mesh": [6, 6, 1], "largest_force_eV_per_angstrom": 0.216, "relaxation_settled": true, "thickest_mixed_layer_angstrom": 0.0, "contact_atoms": 29, "contact_atoms_over_3.6_angstrom_from_the_semiconductors": 16, "structure_from_the_learned_potential": {"lattice_angstrom": [[2.555, 5.11, 0.0], [-5.11, 2.555, 0.0], [-0.51, -2.881, 30.866]], "species": ["Ga", "Ga", "Ga", "Ga", "Cu", "Cu", "Ga", "Ga", "Ga", "Ga", "N", "N", "N", "B", "B", "B", "B", "B", "N", "N", "N", "N", "N", "B", "B", "B", "B", "B", "N", "N", "N", "N", "N", "B", "B", "B", "B", "B", "N", "N", "N", "N", "N", "B", "B", "B", "B", "B", "N", "N", "N", "N", "N", "B", "B", "B", "B", "B", "N", "N", "N", "N", "N", "B", "B", "B", "B", "B", "N", "N", "N", "N", "N", "B", "B", "B", "B", "B", "N", "N", "N", "N", "N", "B", "B", "B", "B", "B", "N", "N", "N", "N", "N", "B", "B", "B", "B", "B", "N", "N", "N", "Ga", "Ga", "Ga", "Ga", "Cu", "Cu", "Cu", "Ga", "Ga", "Ga", "Ga", "Cu", "Cu", "Ga", "Ga", "Ga", "Ga", "Cu", "Cu"], "cartesian_positions_angstrom": [[-0.997, 6.311, -12.362], [-2.265, 3.704, -12.401], [-0.025, 2.698, -12.518], [1.192, 5.165, -12.429], [-1.864, 8.398, -11.183], [-3.076, 5.625, -11.04], [1.232, 5.952, -9.807], [-1.313, 3.626, -9.696], [-1.257, 6.464, -9.531], [1.03, 2.11, -8.989], [-1.331, 5.001, -8.135], [1.267, 5.096, -8.117], [-3.829, 2.688, -8.115], [0.009, 5.066, -7.33], [2.499, 5.12, -7.296], [-2.503, 5.089, -7.178], [-2.847, 2.574, -7.064], [0.282, 2.548, -7.065], [-2.567, 1.294, -6.344], [0.012, 3.812, -6.336], [-2.556, 6.383, -6.324], [-0.008, 1.298, -6.305], [-2.55, 3.814, -6.291], [-1.286, 1.301, -5.419], [-1.298, 6.379, -5.399], [1.302, 3.843, -5.406], [-1.261, 3.811, -5.401], [-3.847, 3.83, -5.36], [-1.271, 5.103, -4.518], [1.28, 5.12, -4.526], [-3.846, 2.549, -4.504], [-3.822, 5.114, -4.51], [-1.279, 2.55, -4.511], [0.005, 5.113, -3.608], [-2.553, 2.555, -3.604], [-2.552, 5.108, -3.6], [-0.002, 0.002, -3.597], [-0.001, 2.554, -3.604], [0.0, 6.387, -2.71], [-2.555, 3.832, -2.71], [-2.555, 6.387, -2.71], [0.0, 1.278, -2.71], [0.0, 3.832, -2.71], [1.278, 3.832, -1.807], [-1.278, 1.278, -1.807], [-1.278, 3.832, -1.807], [-1.278, 6.387, -1.807], [-3.832, 3.832, -1.807], [1.278, 5.11, -0.903], [-1.278, 2.555, -0.903], [-1.278, 5.11, -0.903], [-3.832, 2.555, -0.903], [-3.832, 5.11, -0.903], [-2.555, 5.11, 0.0], [0.0, 0.0, 0.0], [0.0, 2.555, 0.0], [0.0, 5.11, 0.0], [-2.555, 2.555, 0.0], [-2.555, 6.387, 0.903], [0.0, 1.278, 0.903], [0.0, 3.832, 0.903], [0.0, 6.387, 0.903], [-2.555, 3.832, 0.903], [-1.278, 3.832, 1.807], [-1.278, 6.387, 1.807], [-3.832, 3.832, 1.807], [1.278, 3.832, 1.807], [-1.278, 1.278, 1.807], [-1.278, 5.11, 2.71], [-3.832, 2.555, 2.71], [-3.832, 5.11, 2.71], [1.278, 5.11, 2.71], [-1.278, 2.555, 2.71], [0.002, 2.561, 3.604], [-0.003, 5.108, 3.607], [-2.557, 2.561, 3.602], [-2.553, 5.109, 3.606], [0.004, -0.005, 3.6], [-2.561, 1.289, 4.509], [0.01, 1.27, 4.501], [0.002, 3.833, 4.516], [-2.557, 6.379, 4.521], [-2.552, 3.839, 4.521], [-1.272, 1.29, 5.359], [1.264, 3.813, 5.404], [-3.822, 3.806, 5.405], [-1.286, 6.405, 5.41], [-1.263, 3.848, 5.416], [1.267, 5.096, 6.292], [-1.256, 2.568, 6.298], [-3.834, 2.56, 6.331], [1.266, 2.544, 6.343], [-1.267, 5.117, 6.358], [-0.004, 2.278, 7.043], [0.017, 5.396, 7.052], [-2.574, 7.598, 7.185], [-2.534, 2.606, 7.295], [-2.601, 5.104, 7.374], [-2.409, 1.257, 8.105], [-2.54, 3.829, 8.144], [-2.669, 6.458, 8.172], [-0.465, 1.494, 8.932], [-1.169, 6.441, 9.513], [-1.727, 3.724, 9.864], [1.129, 4.007, 9.867], [-1.108, 1.482, 11.194], [-3.476, 2.766, 11.459], [-2.25, 5.456, 11.455], [0.812, 2.286, 12.672], [2.068, 4.822, 12.813], [-1.428, 3.441, 12.842], [-0.211, 5.911, 12.943], [-3.524, 2.896, 14.218], [-2.317, 5.398, 14.224], [-1.482, 3.422, 15.644], [-0.212, 5.98, 15.672], [0.716, 2.318, 15.57], [2.023, 4.89, 15.577], [-3.546, 2.888, 17.032], [-2.344, 5.411, 17.005]]}, "structure_relaxed_in_r2scan": {"lattice_angstrom": [[2.555, 5.11, 0.0], [-5.11, 2.555, 0.0], [-0.528, -2.833, 30.53]], "species": ["Ga", "Ga", "Ga", "Ga", "Cu", "Cu", "Ga", "Ga", "Ga", "Ga", "N", "N", "N", "B", "B", "B", "B", "B", "N", "N", "N", "N", "N", "B", "B", "B", "B", "B", "N", "N", "N", "N", "N", "B", "B", "B", "B", "B", "N", "N", "N", "N", "N", "B", "B", "B", "B", "B", "N", "N", "N", "N", "N", "B", "B", "B", "B", "B", "N", "N", "N", "N", "N", "B", "B", "B", "B", "B", "N", "N", "N", "N", "N", "B", "B", "B", "B", "B", "N", "N", "N", "N", "N", "B", "B", "B", "B", "B", "N", "N", "N", "N", "N", "B", "B", "B", "B", "B", "N", "N", "N", "Ga", "Ga", "Ga", "Ga", "Cu", "Cu", "Cu", "Ga", "Ga", "Ga", "Ga", "Cu", "Cu", "Ga", "Ga", "Ga", "Ga", "Cu", "Cu"], "cartesian_positions_angstrom": [[-1.077, 6.322, -12.259], [-2.332, 3.785, -12.194], [-0.15, 2.696, -12.422], [1.113, 5.213, -12.436], [-1.92, 8.386, -11.14], [-3.246, 5.789, -10.976], [1.15, 5.746, -9.866], [-1.044, 3.383, -9.359], [-1.263, 6.411, -9.544], [1.145, 2.028, -8.945], [-1.323, 5.003, -8.125], [1.266, 5.095, -8.102], [-3.8, 2.672, -8.125], [0.013, 5.082, -7.312], [2.508, 5.12, -7.303], [-2.505, 5.093, -7.187], [-2.804, 2.566, -7.083], [0.15, 2.558, -7.155], [-2.562, 1.292, -6.339], [0.014, 3.817, -6.33], [-2.551, 6.381, -6.332], [0.001, 1.292, -6.319], [-2.544, 3.818, -6.298], [-1.279, 1.291, -5.431], [-1.292, 6.382, -5.417], [1.292, 3.835, -5.428], [-1.258, 3.812, -5.412], [-3.847, 3.836, -5.389], [-1.274, 5.103, -4.521], [1.275, 5.113, -4.527], [-3.845, 2.553, -4.508], [-3.831, 5.113, -4.508], [-1.28, 2.551, -4.507], [0.001, 5.111, -3.618], [-2.56, 2.555, -3.61], [-2.554, 5.109, -3.611], [-0.008, 0.001, -3.612], [-0.001, 2.555, -3.608], [0.0, 6.387, -2.71], [-2.555, 3.832, -2.71], [-2.555, 6.387, -2.71], [0.0, 1.278, -2.71], [0.0, 3.832, -2.71], [1.278, 3.832, -1.807], [-1.278, 1.278, -1.807], [-1.278, 3.832, -1.807], [-1.278, 6.387, -1.807], [-3.832, 3.832, -1.807], [1.278, 5.11, -0.903], [-1.278, 2.555, -0.903], [-1.278, 5.11, -0.903], [-3.832, 2.555, -0.903], [-3.832, 5.11, -0.903], [-2.555, 5.11, 0.0], [0.0, 0.0, 0.0], [0.0, 2.555, 0.0], [0.0, 5.11, 0.0], [-2.555, 2.555, 0.0], [-2.555, 6.387, 0.903], [0.0, 1.278, 0.903], [0.0, 3.832, 0.903], [0.0, 6.387, 0.903], [-2.555, 3.832, 0.903], [-1.278, 3.832, 1.807], [-1.278, 6.387, 1.807], [-3.832, 3.832, 1.807], [1.278, 3.832, 1.807], [-1.278, 1.278, 1.807], [-1.278, 5.11, 2.71], [-3.832, 2.555, 2.71], [-3.832, 5.11, 2.71], [1.278, 5.11, 2.71], [-1.278, 2.555, 2.71], [0.0, 2.555, 3.606], [-0.001, 5.112, 3.607], [-2.555, 2.565, 3.611], [-2.555, 5.11, 3.615], [0.0, -0.002, 3.61], [-2.558, 1.287, 4.506], [0.003, 1.274, 4.506], [-0.001, 3.834, 4.506], [-2.559, 6.381, 4.522], [-2.547, 3.84, 4.525], [-1.274, 1.292, 5.379], [1.262, 3.813, 5.412], [-3.827, 3.82, 5.422], [-1.285, 6.405, 5.422], [-1.262, 3.837, 5.429], [1.268, 5.096, 6.293], [-1.256, 2.559, 6.308], [-3.842, 2.56, 6.329], [1.269, 2.545, 6.339], [-1.265, 5.112, 6.344], [0.003, 2.376, 7.109], [0.015, 5.38, 7.057], [-2.572, 7.586, 7.199], [-2.55, 2.604, 7.293], [-2.595, 5.091, 7.368], [-2.418, 1.259, 8.079], [-2.572, 3.823, 8.136], [-2.644, 6.43, 8.146], [-0.444, 1.48, 8.89], [-1.148, 6.362, 9.506], [-1.653, 3.735, 9.805], [1.125, 3.934, 9.757], [-1.181, 1.528, 11.108], [-3.544, 2.822, 11.342], [-2.354, 5.459, 11.364], [0.733, 2.313, 12.552], [2.013, 4.843, 12.685], [-1.491, 3.489, 12.712], [-0.294, 5.929, 12.79], [-3.596, 2.914, 14.011], [-2.373, 5.42, 14.034], [-1.576, 3.457, 15.474], [-0.296, 6.047, 15.526], [0.658, 2.32, 15.349], [1.97, 4.894, 15.394], [-3.646, 2.929, 16.884], [-2.387, 5.466, 16.797]]}}], "notes_on_the_results": {"notes": ["the search could add or remove atoms at the chemical potentials given, as if from a reservoir, and the interface energy includes what that gained; had the two crystals been their only source, with pure elements left over, the same cells would give 4.51 J/m², or less if those elements reacted in turn"]}, "run_times": ["structure search with the learned potential PET-MAD, 2 runs (120 to 137 atoms): 601 to 669 s each on 16 vCPUs (AMD EPYC).", "r²SCAN relaxation in our DFT code, 2 runs (120 to 137 atoms): 135 to 234 s each on 16 vCPUs (Intel Xeon).", "r²SCAN single point in our DFT code (137 atoms): 787 s on 16 vCPUs (Intel Xeon).", "r²SCAN single point in our DFT code (120 atoms): 109 s on 16 vCPUs (Intel Xeon)."]}